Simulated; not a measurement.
{"formula": "MoFe5Pt6", "space_group": "Immm", "property": "electric field gradients and quadrupole couplings", "method": {"name": "r²SCAN", "program": "dft", "known_error": "These runs use the DFT code's usual PAW data, as the ground state did."}, "notes": ["The gradients are for atoms at rest. Vzz is the tensor's principal value of largest size. A coupling is the size of eQVzz/h, for the isotope's tabulated quadrupole moment Q (Stone, IAEA, INDC(NDS)-0833, 2021). A site's number counts its element's sites in the structure's order.", "Spin–orbit coupling is left out, which can move the gradients at and beside Pt. In our tests it moved some heavy elements' by next to nothing, and Bi's in Bi₂Se₃ by over half.", "At Mo, Fe1, Fe2 and Fe3, a coarser mesh of k-points may change the gradient by up to a quarter, or by 0.04 × 10²¹ V/m² where it is small.", "The gradients are those of the magnetic state, whose order, uneven filling of the orbitals or slight distortion can give a site a gradient or an asymmetry that the structure's symmetry forbids. Where it makes a site's atoms differ, the largest is given. An NQR line leaves out the hyperfine field of that order, which would split it.", "The remaining notes are on the crystal's structure and ground state.", "r²SCAN puts the magnetic metals Cr, Fe and Co too low in energy beside many of their compounds, so one that has been made can seem unstable, most of all where that element is among its competing phases.", "r²SCAN can give a metal moments that are too large, or that the real one lacks, and can choose the wrong order."], "values": {"sites": {"Mo": {"Vzz_1e21_V_per_m2": -1.32, "asymmetry": 0.07, "isotope": "95Mo", "quadrupole_coupling_size_MHz": 0.7, "highest_NQR_line_MHz": 0.21}, "Fe1": {"Vzz_1e21_V_per_m2": 3.31, "asymmetry": 0.08}, "Fe2": {"Vzz_1e21_V_per_m2": 4.87, "asymmetry": 0.0}, "Fe3": {"Vzz_1e21_V_per_m2": 2.41, "asymmetry": 0.05}, "Pt1": {"Vzz_1e21_V_per_m2": 5.75, "asymmetry": 0.59, "Vzz_axis": "along b"}, "Pt2": {"Vzz_1e21_V_per_m2": 5.44, "asymmetry": 0.03, "Vzz_axis": "at 46° to its shortest bond (to Fe)"}}}, "structure": {"cell": {"a": 3.84, "b": 7.624, "c": 11.577}, "sites": [["Mo", "2a", 0, 0, 0], ["Fe", "2d", 0.5, 0, 0.5], ["Fe", "4i", 0, 0, 0.3351], ["Fe", "4j", 0.5, 0, 0.1668], ["Pt", "4h", 0, 0.2496, 0.5], ["Pt", "8l", 0, 0.2495, 0.1674]], "relaxed_in": "r²SCAN", "starting_structure": "a calculated one from the Alexandria database"}, "ground_state": {"method": "r²SCAN", "program": "dft", "energy_above_hull_meV_per_atom": 28, "magnetic_order": "ferrimagnetic"}, "notes_on_the_results": {"notes": ["By Löwdin's projections in the DFT code, Pt1's d orbitals hold 8.97 electrons, and dxy + dx²−y² − (dxz + dyz)/2 − dz² is −0.02, with z along the axis of Vzz; Pt2's d orbitals hold 9.00 electrons, and dxy + dx²−y² − (dxz + dyz)/2 − dz² is −0.02, with z along the axis of Vzz. These counts move charge from anions to cations, so they compare only between sites with like neighbours, and to about 0.03 electron. A positive imbalance makes Vzz more positive, but uneven p orbitals, which aren't counted, often outweigh it.", "The gradient at Pt1 and Pt2 is what is left of large parts that cancel.", "We haven't compared a gradient at Pt1 and Pt2 with measurement, so the known error doesn't cover it."]}, "run_times": {"this_property": ["r²SCAN single point with electric field gradients (12 atoms, 1,080 k-points, spin-polarised): 2.3 min on 16 vCPUs (Intel Xeon).", "r²SCAN single point with electric field gradients on a coarser k-mesh as a check (12 atoms, 540 k-points, spin-polarised): 52 s on 16 vCPUs (Intel Xeon).", "r²SCAN single point (12 atoms, 540 k-points, spin-polarised): 66 s on 16 vCPUs (AMD EPYC).", "Together these used 69 vCPU-minutes."]}}